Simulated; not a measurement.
{"formula": "Rb2CeNpN4", "space_group": "P2/m", "property": "altermagnetism and spin splitting", "method": {"name": "r²SCAN", "program": "dft", "known_error": "Its classing of a given order agreed with a second analysis for all 137 antiferromagnets in our tests, so it is as sure as the calculated order and structure."}, "notes": ["The values leave out spin–orbit coupling.", "The remaining notes are on the crystal's structure and ground state.", "A partly filled 5f shell has several states in r²SCAN, and a calculation can end in one that is up to 0.1 eV per atom above the lowest, with another gap and another ranking of the magnetic orders.", "The moments on neptunium are the spins alone, without the orbital moment, which opposes the spin and is usually as large or larger. The real moments on neptunium, and their order, may be quite different, or they may vanish.", "r²SCAN puts the filled 5f levels of neptunium too high and the empty ones too low, so the real gap may be much wider than r²SCAN's.", "With spin–orbit coupling a gap in r²SCAN is usually too narrow, so it needn't be nearer the real one than the gap without.", "r²SCAN can choose the wrong magnetic order, or give one to a crystal that really has none."], "structure": {"cell": {"a": 6.093, "b": 3.61, "c": 6.943, "beta": 106.47}, "sites": [["Rb", "1a", 0, 0, 0], ["Rb", "1e", 0.5, 0.5, 0], ["Ce", "1f", 0, 0.5, 0.5], ["Np", "1g", 0.5, 0, 0.5], ["N", "2m", 0.2538, 0, 0.6521], ["N", "2n", 0.2936, 0.5, 0.3446]], "relaxed_in": "r²SCAN", "starting_structure": "a calculated one from the Alexandria database"}, "values": {"is_altermagnet": false, "largest_spin_moment_within_a_sphere_μB": 1.1}, "ground_state": {"method": "r²SCAN", "program": "dft", "energy_above_hull_meV_per_atom": 0, "magnetic_order": "antiferromagnetic"}, "notes_on_the_results": {"notes": ["In the calculated order, spins are opposed in all of the Np–Np pairs at 3.61 Å. The real crystal's pattern can be another.", "It isn't an altermagnet, since a translation takes one spin's atoms to the other's, which makes the two spins' bands the same at every k-point. None of the orders that were searched is one."]}}